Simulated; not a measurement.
{"formula": "RbBa2P5O15", "space_group": "Pc", "property": "a U for most anions' p and metals' d shells, and the gap", "method": {"name": "ACBN0, starting from the crystal as relaxed in r²SCAN", "program": "Octopus 16.4; Quantum ESPRESSO 7.5", "run_in": "PBEsol+U by ACBN0", "as_run": ["Octopus calculated a U, less its J, for each shell below, from its own orbitals and occupations by ACBN0, self-consistently in PBEsol, without spin or spin–orbit coupling and with no atom moved."], "by_quantity": ["band gap: PBEsol with ACBN0's U's"], "in_general": "ACBN0 gives most anions' p shells and most metals' filled or filling d shells a U, from their Hartree–Fock energy, self-consistently in PBEsol without spin–orbit coupling. Its orbitals aren't orthogonalised, which can change gaps by 1 eV. A magnet starts from its ground state's order, and its orbitals' states aren't searched. On 67 crystals, four magnetic, our tests missed measured gaps by 0.5 eV on average, and by up to 2.4. Octopus calculates the U's and the bands, and Quantum ESPRESSO checks the gap with the same U's. Our own scripts read the gaps from them."}, "notes": ["Octopus calculated a U, less its J, for each shell below, from its own orbitals and occupations by ACBN0, self-consistently in PBEsol, without spin or spin–orbit coupling and with no atom moved.", "The band edges were sought on the k-mesh, and at the ground state's own edges and nearest valleys."], "structure": {"cell": {"a": 8.716, "b": 7.334, "c": 13.935, "beta": 128.48}, "sites": [["Rb", "2a", 0, 0.1412, 0.0004], ["Ba", "2a", 0.1829, 0.3402, 0.3788], ["Ba", "2a", 0.5922, 0.3707, 0.2904], ["P", "2a", 0.0921, 0.3933, 0.6082], ["P", "2a", 0.3924, 0.158, 0.985], ["P", "2a", 0.4161, 0.152, 0.7836], ["P", "2a", 0.7601, 0.3456, 0.6195], ["P", "2a", 0.8058, 0.0494, 0.1866], ["O", "2a", 0.1987, 0.455, 0.1986], ["O", "2a", 0.2353, 0.2242, 0.646], ["O", "2a", 0.2953, 0.013, 0.4789], ["O", "2a", 0.3289, 0.2117, 0.8533], ["O", "2a", 0.361, 0.3239, 0.0338], ["O", "2a", 0.4242, 0.049, 0.2773], ["O", "2a", 0.5777, 0.3591, 0.4899], ["O", "2a", 0.5896, 0.2674, 0.8291], ["O", "2a", 0.621, 0.1231, 0.0555], ["O", "2a", 0.7587, 0.1634, 0.6816], ["O", "2a", 0.8112, 0.1244, 0.2882], ["O", "2a", 0.8167, 0.4961, 0.7075], ["O", "2a", 0.9364, 0.2987, 0.616], ["O", "2a", 0.979, 0.0825, 0.1922], ["O", "2a", 0.9947, 0.435, 0.4769]], "relaxed_in": "r²SCAN", "starting_structure": "a measured one from the Crystallography Open Database"}, "values": {"band_gap_by_ACBN0_in_eV": 7.64, "mean_U_of_the_most_electronegative_anion's_p_shell_by_ACBN0_in_eV": 6.7}, "notes_on_the_results": {"notes": ["Hubbard U: O1 2p 6.67, O10 2p 6.34, O11 2p 6.84, O12 2p 6.92, O13 2p 6.29, O14 2p 7.05, O15 2p 6.80, O2 2p 6.45, O3 2p 6.84, O4 2p 6.51, O5 2p 6.92, O6 2p 7.07, O7 2p 6.83, O8 2p 6.99, O9 2p 6.22, P1 3p 0.91, P2 3p 0.91, P3 3p 0.82, P4 3p 0.88 and P5 3p 0.88 eV. No other shell gets one. A state counts towards a U by its share on that shell, so the U is smaller, often by half, where the shell's band mixes with another.", "Band gap: those U's give 7.64 eV (Quantum ESPRESSO, which checks it, gives 7.63 eV). It is indirect, and the least direct one is 7.71 eV. In plain PBEsol, on the same structure, the gap is 5.32 eV."]}, "run_times": {"this_calculation": ["Octopus, PBEsol ACBN0 self-consistent DFT+U ground state with a second run without U (46 atoms, 2×2×2 k-mesh, 44×52×64 real-space grid): 5.8 h on 32 vCPUs (Intel Xeon)."]}}